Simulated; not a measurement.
{"formula": "Ni5Ir3", "space_group": "Cmmm", "property": "plasma frequency and Fermi velocity", "method": {"name": "r²SCAN", "program": "The DFT code and BoltzTraP2 26.3.1", "known_error": "In our tests on 28 metals, its plasma frequencies missed the measured ones by 13% in the median and were mostly too high, most of all in the magnets Fe and FeSn, at 1.7 and 2.6 times the measured."}, "notes": ["BoltzTraP2 interpolated the bands from 6174 irreducible k-points. The sums over the Fermi surface are at 300 K, without spin–orbit coupling. The plasma frequency is Drude's, unscreened. All electrons are taken to have one mean free path λ, which isn't calculated. Correlations that make electrons heavier are left out.", "These are the figures of the magnetic order that is given, and can change much with that order.", "The remaining notes are on the crystal's structure and ground state.", "r²SCAN can give a metal moments that are too large, or that the real one lacks, and can choose the wrong order."], "values": {"plasma_frequency_eV": 4.91, "rms_fermi_velocity_1e5_m_per_s": 2.91, "resistivity_times_mean_free_path_1e-16_ohm_m2": 6.74, "lowest_plasma_frequency_eV": 4.53, "highest_plasma_frequency_eV": 5.12, "resistivity_times_mean_free_path_along_best_axis_1e-16_ohm_m2": 6.12, "resistivity_times_mean_free_path_along_worst_axis_1e-16_ohm_m2": 7.76, "spin_polarisation_of_current_percent": -18}, "structure": {"cell": {"a": 7.12, "b": 7.333, "c": 3.677}, "sites": [["Ni", "2a", 0, 0, 0], ["Ni", "4e", 0.25, 0.25, 0], ["Ni", "4h", 0.2461, 0, 0.5], ["Ir", "2b", 0.5, 0, 0], ["Ir", "4j", 0, 0.2466, 0.5]], "relaxed_in": "r²SCAN", "starting_structure": "a calculated one from the Alexandria database"}, "ground_state": {"method": "r²SCAN", "program": "dft", "energy_above_hull_meV_per_atom": 67, "magnetic_order": "ferromagnetic"}, "notes_on_the_results": {"notes": ["The plasma frequency is 5.12 eV along a, 5.06 along b and 4.53 along c, with a root mean square of 4.91.", "The resistivity times λ is 6.12 × 10⁻¹⁶ Ω m² along a, 6.54 along b and 7.76 along c, with a harmonic mean of 6.74.", "The mean plasma frequency is 3.14 eV for the majority spin and 3.78 eV for the minority spin, which add in squares. In these sums the two spins have 0.57 and 0.73 states per eV and atom, with root-mean-square velocities of 2.81 and 2.99 × 10⁵ m/s. With one relaxation time, the current's spin polarisation is 18%, in favour of the minority spin."]}, "run_times": {"this_property": ["r²SCAN single point with band energies, 26 runs (8 atoms, 900 k-points, spin-polarised): from 19 s (bands at 475 k-points) to 41 s (bands at 474 k-points) on 16 vCPUs (AMD EPYC), summing to 11 min.", "BoltzTraP2, band interpolation and Boltzmann transport, 4 runs (8 atoms, 21 bands): from 11 s (142 irreducible k-points) to 44 s (2,353 irreducible k-points) on 4 vCPUs (Intel Xeon), summing to 82 s.", "BoltzTraP2, band interpolation and Boltzmann transport (8 atoms, 21 bands, 6,174 irreducible k-points): 2.0 min on 32 vCPUs (Intel Xeon).", "Together these used 4.2 vCPU-hours."]}}